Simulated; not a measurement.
{"formula": "CaScAgSn", "space_group": "F-43m", "property": "optical response and colour of a metal", "method": {"name": "r²SCAN", "program": "dft", "known_error": "In our tests on 21 metals, its reflectance near 633 nm missed the measured one by 4 percentage points in the median, but by 19 to 28 in copper, TiN and AuAl₂, and in an earlier test by 38 in VN."}, "notes": ["The spectrum is that of independent particles, without local fields or spin–orbit coupling. The free electrons' damping isn't calculated, but taken as 0.1 eV. The transitions between bands are smeared by 0.1 eV, and their lifetimes, which would smooth peaks and dips, are left out.", "A reflectance is a flat surface's at normal incidence, and the colour is that of its mirror reflection in daylight. They and ε are means over polarisations. The film is free-standing and has that mean ε, and the sunlight is AM1.5G. The sphere is far smaller than the wavelength, and a value for a range is a mean over photon energy. The dip is the lowest clear local minimum from 390 to 750 nm, and its place is only rough.", "r²SCAN puts the filled d bands of Ag too high, so any transitions from them begin too low, in a true metal by some tenths of an eV.", "The lowest plasmon is taken as the first energy at which ε₁ rises through zero with an ε₂ under 2, or under 5 if that zero is sharp. The strongest peak of energy loss can lie far higher. Over 8 eV ε₁ often grazes zero, so the plasmon can be many eV wide, and another zero could have counted. Its energy hasn't been tested against measurement."], "structure": {"cell": {"a": 7.218}, "sites": [["Ca", "4a", 0, 0, 0], ["Sc", "4b", 0.5, 0.5, 0.5], ["Ag", "4c", 0.25, 0.25, 0.25], ["Sn", "4d", 0.75, 0.75, 0.75]], "relaxed_in": "r²SCAN", "starting_structure": "a calculated one from the Alexandria database"}, "values": {"unscreened_plasma_energy_of_free_electrons_eV": 3.46, "lowest_plasmon_eV": 11.75, "interband_onset_eV": null, "reflectance_percent": {"450 nm": 45, "550 nm": 41, "633 nm": 45, "650 nm": 46}, "permittivity_at_633_nm": {"ε1": 1.1, "ε2": 13}, "dip_in_reflectance": {"wavelength_nm": 530, "reflectance_percent": 41}, "interband_ε2": {"0.5 eV": 18, "0.75 eV": 20, "1 eV": 30, "1.25 eV": 25, "1.5 eV": 20, "2 eV": 13, "3 eV": 15, "5 eV": 6.6}, "colour_CIELAB": {"L*": 71, "a*": 5, "b*": -3, "C*": 5}, "sunlight_absorbed_by_an_opaque_piece_percent": 49, "daylight_through_a_10_nm_film_percent": 35, "absorption_of_a_small_sphere_in_water_um2_per_um3": {"400 to 700 nm": 16, "700 to 1350 nm": 6.7}, "mean_interband_ε2_from_800_to_2500_nm": 23}, "ground_state": {"method": "r²SCAN", "program": "dft", "energy_above_hull_meV_per_atom": 104, "magnetic_order": "none"}, "notes_on_the_results": {"notes": ["The mean ε₁ first rises through zero at 0.69 eV, but with an ε₂ of 22 that is too damped to count as a plasmon. The lowest zero that is sharp, or has little loss, is the plasmon at 11.75 eV.", "Up to 8 eV, the mean ε₂ of the transitions between bands has local peaks of 30 at 1.0 eV, 15 at 2.9 eV and 7.4 at 5.2 eV. It is already over 1 at 0.3 eV, the lowest energy that is looked at, so no onset is given. A clear window, in which it stays under 1 just above the plasmon, is looked for only where the plasmon lies under 5 eV.", "Between 0.5 and 5 eV, a small sphere of it in water absorbs with its most prominent peak at 4.72 eV, where its cross-section for each volume is 80 μm² per μm³ and ε is −1.9 + 5.8i. The sphere's plasmon needs ε₁ near −3.5 and a small ε₂."]}, "run_times": {"this_property": ["r²SCAN single point with independent-particle optics (4 atoms, 9×9×9 k-mesh, 65 bands, k·p interpolation between the k-points): 23 s on 4 vCPUs (Intel Xeon)."]}}